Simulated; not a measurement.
{"formula": "VB2", "space_group": "P6/mmm", "property": "relaxed structure and ground state", "method": {"name": "r²SCAN", "program": "ABINIT 10.8.3", "in_general": "The crystal is relaxed with density functional theory in ABINIT, a plane-wave PAW code, using r²SCAN, a meta-GGA functional, with spin. DFT starts from a learned potential's guess (PET-MAD or PET-OMat) where that lies near the starting structure, and from the starting structure too where the guess goes far. A few collinear magnetic orders are tried wherever a moment survives, and the relaxation keeps the starting symmetry unless such an order lowers it. All this is at 0 K, for perfectly ordered crystals, without zero-point energy, spin–orbit coupling, a Hubbard U or long-range dispersion forces. ABINIT's PAW files are the JTH set, which was made with PBE."}, "values": {"volume_Å3_per_atom": 7.79, "density_g_per_cm3": 5.16, "formation_energy_eV_per_atom": -0.766, "band_gap_eV": 0.0, "magnetic_order": "none"}, "structure": {"cell": {"a": 2.989, "c": 3.02}, "sites": [["V", "1a", 0, 0, 0], ["B", "2d", "1/3", "2/3", 0.5]], "relaxed_in": "r²SCAN", "starting_structure": "a measured one from the Crystallography Open Database", "before_relaxation": {"space_group": "P6/mmm", "cell": {"a": 2.998, "c": 3.056}, "sites": [["V", "1a", 0, 0, 0], ["B", "2d", "1/3", "2/3", 0.5]]}}, "measured": ["Measured at 295 K: a = 2.998 Å and c = 3.056 Å (Terlan et al., Acta Crystallographica B, 2015; COD 2107290). The relaxed volume is 1.8% smaller."], "notes_on_the_results": {"notes": ["Relaxed VB₂: space group P6/mmm, 3 atoms in the primitive cell, 7.79 Å³ per atom, 5.16 g/cm³", "Neighbours: V has 12 B at 2.29 Å and 8 V (6 at 2.99 and 2 at 3.02 Å). B has 3 B at 1.73 Å and 6 V at 2.29 Å.", "Formation energy: −0.766 eV per atom, from bcc V (space group Im-3m) and α-rhombohedral B (space group R-3m).", "Magnetism: no moments. No lower state came from starting with parallel or opposed spins.", "Band gap (r²SCAN): none, so it is a metal. The density of states at the Fermi level, averaged over about 0.1 eV, is 0.40 per eV per atom."]}, "run_times": {"this_calculation": ["ABINIT, r²SCAN single point, 11 runs (light settings): from 26 s (3 atoms, 11×11×11 k-mesh) to 4.6 min (6 atoms, 648 k-points, spin-polarised) on 16 vCPUs, summing to 14 min.", "The learned potential PET-OMat, finite-difference Hessian to precondition DFT's relaxation, 2 runs (3 atoms): 10 s each on 4 vCPUs (AMD EPYC).", "ABINIT, r²SCAN relaxation, 2 runs (3 atoms, 2 steps): 43 s (10×10×10 k-mesh) and 1.7 min (18×18×18 k-mesh) on 16 vCPUs (AMD EPYC).", "ABINIT, r²SCAN single point with band energies (3 atoms, 13×13×13 k-mesh, bands at 340 k-points): 55 s on 16 vCPUs (Intel Xeon).", "Together these used 4.7 vCPU-hours."]}}